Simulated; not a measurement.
{"formula": "Zn2SiO5", "space_group": "Imm2", "property": "Bader charges", "method": {"name": "r²SCAN, with Bader's analysis of the density", "program": "our DFT code", "known_error": "In our tests on over 100 crystals, our DFT code's and VASP's mean charges of an element differed by 0.01 e in the median, and by about 0.3 e at most, in perchlorates, where our DFT code's match a calculation with all the electrons."}, "notes": ["Sites are numbered by element in the order of the structure's list, and are given only where an element's atoms differ by 0.05 e or more.", "A Bader charge is not an oxidation state: in a salt it's usually smaller, and in an alloy it also counts how the atoms share the space.", "Our own script averages the atoms' charges, and gives any maximum of the density on a bond between two like atoms of a non-metal or metalloid to those atoms.", "The remaining notes are on the crystal's structure and ground state.", "The gap in r²SCAN is typically 20 to 30% too narrow, by our tests."], "structure": {"cell": {"a": 7.686, "b": 11.125, "c": 5.078}, "sites": [["Zn", "8e", 0.2222, 0.1541, 0], ["Si", "4d", 0, 0.1376, 0.488], ["O", "2a", 0, 0, 0.3782], ["O", "2b", 0, 0.5, 0.629], ["O", "4c", 0.3471, 0, 0.9613], ["O", "4d", 0, 0.1431, 0.8072], ["O", "8e", 0.1733, 0.1996, 0.3665]], "relaxed_in": "r²SCAN", "starting_structure": "a calculated one from the Alexandria database"}, "values": {"mean_charges_e": {"Zn": 1.37, "Si": 3.32, "O": -1.21}, "charges_of_unlike_sites_e": {"O1": -1.69, "O2": -0.09, "O3": -0.65, "O4": -1.52, "O5": -1.51}, "mean_basin_volumes_Å3": {"Zn": 11.0, "Si": 2.8, "O": 15.5}}, "ground_state": {"method": "r²SCAN", "program": "our DFT code", "energy_above_hull_meV_per_atom": 115, "magnetic_order": "none"}, "notes_on_the_results": {"notes": ["The basins leave out 6% of the cell, where the density is under 0.001 electrons per bohr³."]}, "run_times": {"this_property": ["Our DFT code, r²SCAN single point with Bader charges (16 atoms, 192 k-points): 32 s on 4 vCPUs (AMD EPYC)."]}}